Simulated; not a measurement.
{"material": "amorphous Nb₀.₆P₀.₄O₂.₅ on GaN", "family": "amorphous insulators on GaN and silicon carbide", "design": {"channel": "GaN", "host": "Nb", "guest": "P", "share": 0.4, "nitrogen": 0}, "what": "one cell of amorphous Nb₀.₆P₀.₄O₂.₅", "formula": "Nb18O75P12", "method": "Quenched from the melt with the learned potential PET-MAD, which also gave the vibrations, and relaxed with its cell in r²SCAN (our DFT code). The gap with vibrations is from one snapshot, so its difference from the gap at rest is noisy. A gap is at Γ. It passes over one filled level for every 20 anions, and up to as many empty ones that are spread over fewer than ten atoms. The number of empty levels that are passed over is 2 in r²SCAN, 1 in HSE06, and in dielectric-dependent PBE0 2 at rest and 1 in the snapshot. So those four gaps may not all end on the same level. With 1 empty level passed over in each, and the same filled ones, the gaps would be 3.45, 4.55, 6.02 and 5.62 eV. Our DFT code is version 0.2.0, and VASP is version 6.6.1, in our patched build r10. PET-MAD gives forces in two ways, as the gradient of its energy and by a quicker direct prediction, which needn't agree with it. This cell was quenched with the gradient, and the glasses in the method's own check against measurements with the direct forces. The optical permittivity is from r²SCAN in VASP.", "check_against_measurements": {"summary": "Barriers for holes were compared with 18 photoemission values from three groups, mostly of simple oxides on GaN. A change of insulator within one group's values was 0.63 eV off, against 1.03 eV for predicting no change, but among the metal oxides alone it was hardly better than predicting no change. Barriers for electrons failed the same check (1.6 eV off, no better than no change), and oxynitrides, the interface's own dipole and the other properties are unchecked.", "properties": {"barrier for holes": {"bar": "missed, with an error in a change of 0.63 eV, where 0.5 was allowed and predicting no change gives 1.03", "least_change_taken_as_resolved": "0.65 eV"}}, "failed": {"barrier for electrons": "an error in a change of 1.63 eV, against a bar of 0.50 and 1.60 for predicting no change"}}, "known_limit": "Against 12 measured cases on GaN and SiC, ten of this method's conduction edges were within about 0.8 eV, as often high as low. MgO's was about 3 eV too low, and that of an oxide of Al and Ti 1.5 eV too high. So a change in the barrier for electrons between insulators was no better than predicting none.", "caveats": ["By our own rule, a cell is partly crystallised if its cations' strongest Bragg peak is over half a perfect crystal's. Glassy ones have 0.15 to 0.4 of it, and some lie between.", "The hybrid's gaps of these glasses can miss those of real films by about 2 eV either way. Silica's is 9.9 eV against a measured 8.9 (Afanas'ev and Stesmans, 2000), and MgO's barriers on GaN are 2.3 eV for holes and 0.1 for electrons, against a measured 1.2 and 2.8 (Supardan and colleagues, 2019)."], "quench_ps": 13.8, "partly_crystallised": false, "density_g_cm3": 3.056, "optical_permittivity_zz": 3.082, "gap_ev": {"r2scan": 3.514, "hse06": 4.55, "dielectric_dependent_pbe0": 6.108, "dielectric_dependent_pbe0_with_vibrations": 5.623}, "cations": {"Nb": {"anions_around": 5.389, "median_bond_angstrom": 1.976}, "P": {"anions_around": 4.0, "median_bond_angstrom": 1.541}}, "largest_force_left_ev_angstrom": 0.055, "structure_from_learned_potential": {"lattice_angstrom": [[12.223, 0.0, 0.0], [0.0, 12.223, 0.0], [0.0, 0.0, 12.223]], "sites_fractional": [["O", 0.9701, 0.622, 0.4628], ["O", 0.2668, 0.55, 0.3958], ["O", 0.6139, 0.5213, 0.6736], ["O", 0.7011, 0.2232, 0.107], ["O", 0.1647, 0.8117, 0.9299], ["O", 0.2797, 0.9679, 0.8228], ["O", 0.5698, 0.2826, 0.6818], ["O", 0.7187, 0.679, 0.511], ["P", 0.6102, 0.4636, 0.047], ["O", 0.4025, 0.1352, 0.6905], ["P", 0.9961, 0.0843, 0.7284], ["O", 0.19, 0.7133, 0.5422], ["O", 0.9066, 0.4423, 0.215], ["P", 0.8586, 0.3939, 0.7076], ["O", 0.6888, 0.9868, 0.4109], ["O", 0.7877, 0.0651, 0.2444], ["Nb", 0.4345, 0.8113, 0.3219], ["O", 0.3742, 0.8458, 0.169], ["O", 0.8443, 0.0637, 0.0004], ["O", 0.58, 0.7998, 0.3508], ["Nb", 0.8175, 0.57, 0.1638], ["Nb", 0.5391, 0.1442, 0.6298], ["Nb", 0.1276, 0.6132, 0.4545], ["O", 0.5773, 0.5842, 0.0526], ["O", 0.3043, 0.4759, 0.9557], ["O", 0.4279, 0.457, 0.7913], ["Nb", 0.3024, 0.7884, 0.8541], ["O", 0.1198, 0.3558, 0.9442], ["O", 0.4497, 0.9899, 0.3328], ["O", 0.6029, 0.1308, 0.3023], ["Nb", 0.1111, 0.3173, 0.7907], ["O", 0.6274, 0.6888, 0.8523], ["O", 0.1066, 0.5645, 0.0495], ["O", 0.0105, 0.3095, 0.4603], ["O", 0.7245, 0.4509, 0.0961], ["O", 0.1073, 0.815, 0.1175], ["Nb", 0.2952, 0.8213, 0.6132], ["O", 0.9681, 0.8542, 0.9721], ["O", 0.9229, 0.2392, 0.2444], ["Nb", 0.8301, 0.5682, 0.5097], ["O", 0.4547, 0.1857, 0.0916], ["O", 0.7911, 0.4587, 0.4329], ["O", 0.1114, 0.9981, 0.015], ["O", 0.0067, 0.1868, 0.7997], ["P", 0.3311, 0.5488, 0.2878], ["Nb", 0.4257, 0.293, 0.1755], ["Nb", 0.2602, 0.0718, 0.7276], ["O", 0.2882, 0.3309, 0.1226], ["O", 0.5031, 0.1268, 0.4793], ["O", 0.7667, 0.1779, 0.4164], ["P", 0.4855, 0.1052, 0.3547], ["O", 0.4003, 0.8016, 0.7225], ["Nb", 0.7125, 0.8214, 0.4486], ["P", 0.1245, 0.3433, 0.5103], ["O", 0.9813, 0.0903, 0.4321], ["O", 0.1155, 0.4709, 0.5234], ["O", 0.9139, 0.2967, 0.0613], ["O", 0.743, 0.8557, 0.9705], ["O", 0.7193, 0.8896, 0.6021], ["O", 0.8572, 0.3081, 0.6197], ["O", 0.1988, 0.798, 0.7287], ["O", 0.9168, 0.1032, 0.6341], ["P", 0.7184, 0.086, 0.3454], ["Nb", 0.1024, 0.6683, 0.1667], ["O", 0.3688, 0.8097, 0.4543], ["O", 0.2191, 0.2048, 0.8009], ["O", 0.7552, 0.3845, 0.7788], ["O", 0.5603, 0.9921, 0.6974], ["O", 0.9575, 0.9877, 0.7974], ["O", 0.3979, 0.6601, 0.2856], ["Nb", 0.6552, 0.7165, 0.9862], ["O", 0.6055, 0.4252, 0.9281], ["O", 0.2449, 0.5562, 0.1918], ["O", 0.7892, 0.6497, 0.0329], ["O", 0.9646, 0.3944, 0.7764], ["O", 0.2231, 0.4412, 0.7724], ["O", 0.2203, 0.3025, 0.4519], ["O", 0.7466, 0.9713, 0.7867], ["P", 0.0906, 0.881, 0.0064], ["O", 0.1156, 0.3038, 0.6325], ["O", 0.4158, 0.1978, 0.3122], ["Nb", 0.8494, 0.9428, 0.9136], ["O", 0.3067, 0.6254, 0.8163], ["P", 0.413, 0.8094, 0.0538], ["O", 0.2845, 0.9694, 0.597], ["O", 0.531, 0.3951, 0.1146], ["O", 0.9576, 0.6527, 0.1849], ["O", 0.8573, 0.5114, 0.6545], ["O", 0.0824, 0.36, 0.1657], ["P", 0.3176, 0.5009, 0.832], ["Nb", 0.8272, 0.1692, 0.1199], ["P", 0.9601, 0.3376, 0.1735], ["Nb", 0.9098, 0.1912, 0.4951], ["O", 0.1289, 0.689, 0.3179], ["Nb", 0.5923, 0.4201, 0.7654], ["O", 0.7401, 0.626, 0.2665], ["O", 0.6997, 0.0984, 0.6263], ["O", 0.8336, 0.8222, 0.3817], ["O", 0.3924, 0.889, 0.9578], ["O", 0.1077, 0.0556, 0.6783], ["Nb", 0.1876, 0.4296, 0.0574], ["O", 0.4019, 0.4506, 0.2779], ["P", 0.6865, 0.9825, 0.6785], ["O", 0.5377, 0.795, 0.0675], ["O", 0.3507, 0.7099, 0.0075]]}, "structure_after_r2scan": {"lattice_angstrom": [[12.118, -0.052, -0.331], [-0.052, 11.727, -0.346], [-0.331, -0.346, 12.424]], "sites_fractional": [["O", 0.9855, 0.5918, 0.4308], ["O", 0.2652, 0.5182, 0.3811], ["O", 0.5563, 0.5345, 0.6445], ["O", 0.6909, 0.216, 0.1319], ["O", 0.1665, 0.838, 0.9292], ["O", 0.3007, 0.9908, 0.8231], ["O", 0.5667, 0.3062, 0.7008], ["O", 0.6886, 0.6528, 0.504], ["P", 0.6114, 0.4542, 0.0421], ["O", 0.3834, 0.1661, 0.672], ["P", 0.9874, 0.0783, 0.7255], ["O", 0.1983, 0.7077, 0.5413], ["O", 0.9232, 0.448, 0.2081], ["P", 0.853, 0.4269, 0.682], ["O", 0.7261, 0.9626, 0.414], ["O", 0.7953, 0.0515, 0.249], ["Nb", 0.4425, 0.8063, 0.3384], ["O", 0.4053, 0.8341, 0.1737], ["O", 0.8209, 0.0446, 0.0084], ["O", 0.5878, 0.7919, 0.362], ["Nb", 0.8252, 0.5754, 0.1811], ["Nb", 0.5265, 0.1721, 0.6333], ["Nb", 0.1392, 0.5972, 0.4482], ["O", 0.5716, 0.5801, 0.0456], ["O", 0.2883, 0.4879, 0.9549], ["O", 0.4213, 0.4751, 0.8071], ["Nb", 0.3046, 0.8103, 0.8566], ["O", 0.1016, 0.3621, 0.9368], ["O", 0.4471, 0.985, 0.3522], ["O", 0.6129, 0.1038, 0.3141], ["Nb", 0.093, 0.3276, 0.7871], ["O", 0.6208, 0.6249, 0.8469], ["O", 0.0914, 0.5611, 0.0583], ["O", 0.0241, 0.3158, 0.4421], ["O", 0.7187, 0.4579, 0.1166], ["O", 0.12, 0.8225, 0.115], ["Nb", 0.3038, 0.8194, 0.6188], ["O", 0.9699, 0.861, 0.9732], ["O", 0.9308, 0.2376, 0.2425], ["Nb", 0.8295, 0.5715, 0.4668], ["O", 0.4555, 0.1576, 0.07], ["O", 0.7954, 0.4375, 0.4157], ["O", 0.1044, 0.0193, 0.0371], ["O", 0.9959, 0.189, 0.7982], ["P", 0.3355, 0.5317, 0.2828], ["Nb", 0.4308, 0.2729, 0.1534], ["Nb", 0.2579, 0.0836, 0.7234], ["O", 0.2902, 0.3151, 0.0973], ["O", 0.505, 0.1551, 0.476], ["O", 0.7817, 0.1709, 0.4223], ["P", 0.4927, 0.1053, 0.359], ["O", 0.4075, 0.8057, 0.7388], ["Nb", 0.7132, 0.8054, 0.4855], ["P", 0.1316, 0.333, 0.5181], ["O", 0.9952, 0.086, 0.4392], ["O", 0.142, 0.4656, 0.5385], ["O", 0.9014, 0.2853, 0.0621], ["O", 0.7491, 0.8174, 0.9124], ["O", 0.676, 0.8858, 0.6238], ["O", 0.8445, 0.3208, 0.6086], ["O", 0.2028, 0.8129, 0.7271], ["O", 0.9104, 0.0985, 0.6286], ["P", 0.7347, 0.0684, 0.3533], ["Nb", 0.1048, 0.676, 0.1699], ["O", 0.3877, 0.8027, 0.4716], ["O", 0.2088, 0.2165, 0.797], ["O", 0.7509, 0.446, 0.7487], ["O", 0.5389, 0.0228, 0.7136], ["O", 0.9458, 0.9802, 0.7905], ["O", 0.3995, 0.6476, 0.2976], ["Nb", 0.6519, 0.7023, 0.9746], ["O", 0.6263, 0.4101, 0.9285], ["O", 0.2515, 0.5465, 0.1828], ["O", 0.7749, 0.6627, 0.0612], ["O", 0.9584, 0.4216, 0.7594], ["O", 0.2127, 0.4417, 0.7704], ["O", 0.2327, 0.2754, 0.4874], ["O", 0.7331, 0.9997, 0.7939], ["P", 0.0927, 0.8964, 0.0128], ["O", 0.0811, 0.2839, 0.6222], ["O", 0.4304, 0.188, 0.2909], ["Nb", 0.8456, 0.936, 0.9016], ["O", 0.2845, 0.6375, 0.8161], ["P", 0.4269, 0.8206, 0.054], ["O", 0.2861, 0.9693, 0.5966], ["O", 0.5268, 0.3845, 0.0978], ["O", 0.957, 0.6754, 0.1883], ["O", 0.8666, 0.5362, 0.6174], ["O", 0.0884, 0.3464, 0.1561], ["P", 0.3062, 0.5125, 0.835], ["Nb", 0.8178, 0.1575, 0.1298], ["P", 0.9655, 0.3302, 0.1675], ["Nb", 0.9293, 0.1975, 0.4997], ["O", 0.1457, 0.6852, 0.317], ["Nb", 0.5872, 0.4718, 0.7616], ["O", 0.7736, 0.6278, 0.3043], ["O", 0.6814, 0.1032, 0.6228], ["O", 0.8536, 0.7817, 0.4767], ["O", 0.3868, 0.915, 0.9816], ["O", 0.101, 0.0421, 0.6879], ["Nb", 0.188, 0.4268, 0.0549], ["O", 0.4087, 0.4322, 0.2666], ["P", 0.6616, 0.9994, 0.6903], ["O", 0.5555, 0.8107, 0.0454], ["O", 0.3693, 0.7179, 0.9909]]}, "run_times": ["r²SCAN and HSE06 on the channel's crystal in our DFT code (4 atoms): 11 s on 16 vCPUs (Intel Xeon).", "melt and quench of the insulator on the channel with PET-MAD, 10 runs (282 atoms): 1,297 to 1,551 s each on 16 vCPUs (AMD EPYC).", "r²SCAN relaxation of the stack in our DFT code, 10 runs (372 atoms): 467 to 1,531 s each on 16 vCPUs (Intel Xeon).", "melt, quench and vibrations of the glass with PET-MAD, on its energy's gradient, 6 runs (105 atoms): 3,586 to 3,912 s each on 4 vCPUs (AMD EPYC).", "r²SCAN relaxation of the glass in our DFT code, 6 runs (105 atoms): 313 to 820 s each on 16 vCPUs (AMD EPYC, Intel Xeon).", "levels of the glass in our DFT code, once with HSE06 and twice with dielectric-dependent PBE0, 6 runs (105 atoms): 269 to 720 s each on 16 vCPUs (AMD EPYC, Intel Xeon)."]}